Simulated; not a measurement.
{"formula": "TiS2", "space_group": "R-3m", "property": "point defect", "of": {"defect": "Ta on Ti's site"}, "method": {"name": "r²SCAN+rVV10 supercell at one k-point, searched from several starting structures in PBEsol, corrected for its size, and set against HSE06's band edges", "program": "VASP 6.6.1, with our DFT code for the band edges and the permittivity, and pydefect 0.10.1 for the correction", "known_error": "Twenty donors' levels were 0.15 eV from measured ones on average, but the seven deeper than 0.1 eV were 0.4 off and the worst 1.4; formation energies were 0.5 eV off for Schottky and Frenkel pairs, nearly all in halides, and a like calculation of neutral oxygen vacancies was 0.8 eV off."}, "notes": ["Charges from +1 to −1 were calculated, in a supercell of 48 atoms whose images lie 10.1 Å apart. There, at one mean-value k-point, away from Γ, VASP relaxed seven defect structures with PBEsol, and then, with r²SCAN+rVV10, the best at each charge that the defect held. A relaxation stops, often at its first step in the second functional, once it is predicted to gain under 4 meV more in the first or 8 meV in the second, and that gain is counted. One that runs out of steps may have up to 50 meV left. The size correction (after Kumagai and Oba) uses a static permittivity of 6 to 130 by axis.", "Only the nearest neighbours are listed, so longer bonds may be left out."], "caution": "Some of these results are doubtful; see the notes after them.", "values": {"host_band_gap_eV": 0.66, "stable_charges": [1, 0], "transition_levels": [{"charges": "+1/0", "above_valence_band_eV": 0.65, "below_conduction_band_eV": 0.0, "kind": "shallow donor"}], "formation_energy_with_fermi_level_at_valence_band_top_eV": {"+1": -0.21, "0": 0.44}, "formation_energy_with_fermi_level_in_mid_gap_eV": 0.12, "growth_for_these_energies": {"favours_the_defect": "most", "chemical_potentials_from_elements_at_0_K_eV": {"Ta": -3.45, "Ti": -4.06}, "in_equilibrium_with": ["solid Ti₂TaS₆ (structure by analogy)"]}}, "structure": {"cell": {"a": 3.41, "c": 18.91}, "sites": [["Ti", "3a", 0, 0, 0], ["S", "6c", 0, 0, 0.4076]], "relaxed_in": "r²SCAN+rVV10", "starting_structure": "a calculated one from the Materials Project"}, "ground_state": {"method": "r²SCAN+rVV10", "program": "our DFT code", "energy_above_hull_meV_per_atom": 27, "magnetic_order": "none"}, "notes_on_the_results": {"notes": ["Aligned by the mean electrostatic potential, HSE06's valence-band top lies 0.19 eV below r²SCAN+rVV10's, and its conduction-band bottom 0.31 eV above r²SCAN+rVV10's, whose gap is 0.16 eV with the supercell's settings. Unless it is said below, a deep level stays put while those edges move, so its depth changes by that edge's shift.", "The level (+1/0) is shallow: no deeper state of its electron was found by a search that began in PBEsol, and a hydrogen-like model with a calculated band mass of 0.65 free-electron masses binds it by under 0.01 eV.", "At a charge of +1, it has 6 S at 2.44 Å, where Ti had 6 S at 2.42 Å.", "Where Ta has a partly filled d or f shell, its levels are less sure, since r²SCAN misplaces such a shell. At a charge of −1 the extra electrons spread widely from each of the search's usual starting structures that settled in PBEsol, whose conduction band lies too low. So three distorted starting structures were relaxed again at a k-point where that band lies 0.18 eV higher. None gave a settled structure with those electrons localised in the gap. A DX centre isn't ruled out.", "With the Fermi level less than 0.21 eV above the valence-band top its energy is below zero, so it would form until it had pushed the Fermi level back.", "The remaining notes are on the crystal's structure and ground state.", "The crystal's relaxation moved far from the starting structure.", "The crystal lies 27 meV per atom above another structure of this formula, one from the Materials Project in space group P-3m1.", "In r²SCAN+rVV10, a gap as narrow as this crystal's is often half the real one, or less."]}, "run_times": {"this_property": ["Our DFT code, r²SCAN single point, 2 runs (3 atoms): 5 s (196 k-points) and 6 s (722 k-points) on 4 vCPUs (AMD EPYC).", "Our DFT code, r²SCAN single point with band energies, 3 runs (3 atoms, 432 k-points): from 5 s (bands at 8 k-points) to 7 s (bands at 214 k-points) on 4 vCPUs (AMD EPYC), summing to 17 s.", "Our DFT code, HSE06 single point with band energies (3 atoms, 256 k-points, bands at 1 k-point): 15 s on 16 vCPUs (AMD EPYC).", "Our DFT code, HSE06 single point (3 atoms, 256 k-points): 9 s on 16 vCPUs (AMD EPYC).", "Our DFT code, r²SCAN DFPT Γ-point phonons, permittivity and Born charges with their ground state (3 atoms, 722 k-points, 3,136-point k-mesh for the density and further k-points of its own for the field's response): 26 s on 16 vCPUs (AMD EPYC).", "pydefect, finite-size charge corrections, 6 runs: 3 to 4 s each on 4 vCPUs (AMD EPYC), summing to 21 s.", "Its runs, timed or not, include those on the perfect crystal, and any on an element, but not those behind its hull of competing phases."]}}